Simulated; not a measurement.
{"material": "amorphous SiZrO₄ on Si", "family": "amorphous insulators on silicon, germanium and other cubic channels", "design": {"channel": "Si", "host": "Si", "guest": "Zr", "share": 0.5, "nitrogen": 0}, "what": "one periodic stack of amorphous SiZrO₄ and Si(001), with two interfaces", "formula": "Zr20O96Si108", "method": "A stack is periodic, with two abrupt interfaces on Si(001), and has no native oxide, interlayer, hydrogen or fixed charge. The insulator has just enough extra anions to take the electrons of the faces' cut bonds. The insulator was melted and quenched between the faces by the learned potential PET-MAD, with every mass set to 25 u, under restraints that keep the channel whole, its back bonds free of anions, the anions apart and the film unpolarised. Then r²SCAN relaxed it for up to about eight steps at one k-point, with the channel's inner planes held, and lined up the two sides by the potentials at their atoms. The insulator's edges are medians over 6 cells of the glass alone, which PET-MAD quenched and r²SCAN relaxed. They are from PBE0 with 1/ε∞ of exact exchange, in one snapshot of PET-MAD's zero-point and 300 K vibrations. The channel's edges are HSE06's at r²SCAN's lattice, with the valence edge raised as spin–orbit coupling raises r²SCAN's. The code is our DFT code, but for the channel's lattice and spin–orbit shift and the glass's ε∞, which are VASP's.", "check_against_measurements": {"summary": "This method failed its check, against internal photoemission from one group on 12 channels and photoemission from seven groups on silicon. Between channels, a change in the insulator's conduction edge over the channel's valence edge was 0.68 eV off (root mean square), where 0.5 was allowed and predicting no change gives 0.70. A change of insulator was 0.69 eV off for electrons, against 0.64, and 0.87 for holes, against 0.92. Without silica, both were about twice as far off as predicting no change. Against internal photoemission, the conduction edges of insulators other than silica lay 0.5 eV too low on silicon, on average, and 0.5 eV too high on germanium. Barriers for holes were 0.7 eV too high on average, and Al₂O₃'s and HfO₂'s on silicon 0.9 to 2.3 eV too high. Nine of the alloy channels weren't compared, SiGe among them. The channel's gap, which the barrier for electrons subtracts, is unchecked, as are the density, the permittivity and the bonds.", "properties": {}}, "caveats": ["The potential feels no long-range field, and it sets where the ions near the interface end up, and so the interface's dipole. Melting eight pairs again in r²SCAN moved their mean barriers by up to 0.7 eV, and the standard errors leave that out.", "A stack has a gap if r²SCAN gives it over 0.3 eV at its one k-point. The others are averaged in, and the mean is unsound if they are the majority.", "By our own rule, a cell is partly crystallised if its cations' strongest Bragg peak is over half a perfect crystal's. Glassy ones have 0.15 to 0.4 of it, and some lie between.", "The hybrid's gaps of these glasses can miss those of real films by about 2 eV either way. Silica's is 9.9 eV against a measured 8.9 (Afanas'ev and Stesmans, 2000)."], "against_photoemission": "This very pair wasn't compared. In the check's Si₀.₆Hf₀.₄O₂ on Si, the insulator's conduction edge over the channel's valence edge is 0.28 eV above one group's measured value, and the barrier for holes is 1.22 eV above one group's measured value. In the check's SiO₂ on Si, the insulator's conduction edge over the channel's valence edge is 0.11 eV below the median of 3 series of measurements (whose values span 0.2 eV), and the barrier for holes is 1.13 eV above the median of 5 series of measurements (whose values span 0.5 eV). In the check's ZrO₂ on Si, the insulator's conduction edge over the channel's valence edge is 0.57 eV below the median of 3 series of measurements (whose values span 1.0 eV), and the barrier for holes is 0.30 eV above the median of 3 series of measurements (whose values span 0.6 eV). This design may miss by another amount.", "this_stack": {"electron_barrier_ev": 1.639, "hole_barrier_ev": 4.552, "r2scan_gap_at_one_k_point_ev": 1.165}, "mean_of_all_stacks": {"electron_barrier_ev": 1.685, "hole_barrier_ev": 4.507, "percent_with_a_gap": 90.0}, "partly_crystallised": false, "strongest_bragg_peak_of_the_cations": 0.301, "mean_atom_of_the_channel_faces": {"bonds_to_insulator_anions": 2.0, "bonds_to_insulator_cations": 0.0, "bonds_along_the_face": 0.0, "share_with_under_four_bonds": 0.0}, "largest_force_left_ev_angstrom": 0.163, "quench_ps": 13.8, "structure_from_learned_potential": {"lattice_angstrom": [[10.88, 0.0, 0.0], [0.0, 10.88, 0.0], [0.0, 0.0, 31.762]], "sites_fractional": [["Si", 0.0093, 0.0272, 0.4268], ["Si", 0.2308, 0.2189, 0.4304], ["Si", 0.0205, 0.5235, 0.4287], ["Si", 0.2215, 0.7356, 0.4277], ["Si", 0.5085, 0.0174, 0.4349], ["Si", 0.7141, 0.2265, 0.4292], ["Si", 0.5089, 0.5304, 0.4306], ["Si", 0.7363, 0.715, 0.4261], ["Si", 0.1288, 0.3733, 0.3891], ["Si", 0.3731, 0.1171, 0.3866], ["Si", 0.1143, 0.877, 0.3857], ["Si", 0.3704, 0.6325, 0.3856], ["Si", 0.6102, 0.3747, 0.3883], ["Si", 0.866, 0.1317, 0.3854], ["Si", 0.6234, 0.8738, 0.391], ["Si", 0.876, 0.6154, 0.3822], ["Si", 0.9993, 0.2538, 0.3439], ["Si", 0.2474, 0.9956, 0.3431], ["Si", 0.9962, 0.7497, 0.3418], ["Si", 0.2511, 0.4981, 0.3439], ["Si", 0.4938, 0.248, 0.3435], ["Si", 0.7474, 0.9964, 0.3443], ["Si", 0.5007, 0.7543, 0.3439], ["Si", 0.7439, 0.4911, 0.3429], ["Si", 0.125, 0.125, 0.2997], ["Si", 0.375, 0.375, 0.2997], ["Si", 0.125, 0.625, 0.2997], ["Si", 0.375, 0.875, 0.2997], ["Si", 0.625, 0.125, 0.2997], ["Si", 0.875, 0.375, 0.2997], ["Si", 0.625, 0.625, 0.2997], ["Si", 0.875, 0.875, 0.2997], ["Si", 0.0, 0.0, 0.2569], ["Si", 0.25, 0.25, 0.2569], ["Si", 0.0, 0.5, 0.2569], ["Si", 0.25, 0.75, 0.2569], ["Si", 0.5, 0.0, 0.2569], ["Si", 0.75, 0.25, 0.2569], ["Si", 0.5, 0.5, 0.2569], ["Si", 0.75, 0.75, 0.2569], ["Si", 0.125, 0.375, 0.2141], ["Si", 0.375, 0.125, 0.2141], ["Si", 0.125, 0.875, 0.2141], ["Si", 0.375, 0.625, 0.2141], ["Si", 0.625, 0.375, 0.2141], ["Si", 0.875, 0.125, 0.2141], ["Si", 0.625, 0.875, 0.2141], ["Si", 0.875, 0.625, 0.2141], ["Si", 0.0, 0.25, 0.1713], ["Si", 0.25, 0.0, 0.1713], ["Si", 0.0, 0.75, 0.1713], ["Si", 0.25, 0.5, 0.1713], ["Si", 0.5, 0.25, 0.1713], ["Si", 0.75, 0.0, 0.1713], ["Si", 0.5, 0.75, 0.1713], ["Si", 0.75, 0.5, 0.1713], ["Si", 0.125, 0.125, 0.1284], ["Si", 0.375, 0.375, 0.1284], ["Si", 0.125, 0.625, 0.1284], ["Si", 0.375, 0.875, 0.1284], ["Si", 0.625, 0.125, 0.1284], ["Si", 0.875, 0.375, 0.1284], ["Si", 0.625, 0.625, 0.1284], ["Si", 0.875, 0.875, 0.1284], ["Si", 0.0003, 0.9962, 0.0859], ["Si", 0.254, 0.2508, 0.0851], ["Si", 0.005, 0.4929, 0.0858], ["Si", 0.2585, 0.7428, 0.0862], ["Si", 0.503, 0.9955, 0.0873], ["Si", 0.7545, 0.25, 0.0847], ["Si", 0.5047, 0.4951, 0.0827], ["Si", 0.7518, 0.7504, 0.0855], ["Si", 0.1304, 0.3738, 0.0402], ["Si", 0.3884, 0.1256, 0.0455], ["Si", 0.1306, 0.8666, 0.0467], ["Si", 0.3786, 0.6221, 0.0394], ["Si", 0.6391, 0.3728, 0.0383], ["Si", 0.8781, 0.1225, 0.0423], ["Si", 0.6218, 0.8732, 0.0427], ["Si", 0.8842, 0.6237, 0.0457], ["Si", 0.0325, 0.2176, 0.001], ["Si", 0.2441, 0.0092, 0.0097], ["Si", 0.0308, 0.7221, 0.0041], ["Si", 0.2352, 0.5166, 0.9965], ["Si", 0.531, 0.2214, 0.9996], ["Si", 0.7309, 0.0144, 0.0027], ["Si", 0.5269, 0.727, 0.997], ["Si", 0.7496, 0.5301, 0.9988], ["O", 0.2967, 0.9486, 0.9663], ["O", 0.5757, 0.2989, 0.8794], ["O", 0.4271, 0.047, 0.9046], ["O", 0.1891, 0.6803, 0.8504], ["O", 0.3425, 0.0618, 0.5565], ["O", 0.2778, 0.7987, 0.4692], ["O", 0.6882, 0.4557, 0.8176], ["Si", 0.8196, 0.7165, 0.5174], ["O", 0.4167, 0.7171, 0.6494], ["O", 0.8096, 0.9529, 0.6672], ["O", 0.5276, 0.5327, 0.9092], ["Zr", 0.729, 0.8795, 0.8515], ["Si", 0.5899, 0.8077, 0.5578], ["O", 0.324, 0.8552, 0.8094], ["O", 0.9504, 0.3499, 0.5522], ["O", 0.9417, 0.9804, 0.4695], ["Si", 0.3663, 0.0904, 0.6883], ["O", 0.2306, 0.6791, 0.5406], ["O", 0.7118, 0.03, 0.8866], ["Zr", 0.9802, 0.9195, 0.6699], ["O", 0.1239, 0.6274, 0.4417], ["Zr", 0.3776, 0.5673, 0.5302], ["Zr", 0.3349, 0.8849, 0.5212], ["O", 0.4379, 0.5025, 0.475], ["O", 0.0102, 0.1523, 0.8702], ["O", 0.096, 0.5616, 0.6103], ["Zr", 0.8642, 0.3693, 0.683], ["O", 0.6282, 0.6187, 0.4424], ["Si", 0.7094, 0.4446, 0.766], ["Zr", 0.5608, 0.1062, 0.87], ["O", 0.6303, 0.7262, 0.6861], ["O", 0.9826, 0.8986, 0.732], ["O", 0.5508, 0.9324, 0.6512], ["O", 0.2956, 0.2505, 0.4756], ["O", 0.3798, 0.9822, 0.7224], ["O", 0.7798, 0.5823, 0.5303], ["Si", 0.587, 0.2071, 0.7767], ["Zr", 0.4134, 0.3893, 0.9132], ["Si", 0.5516, 0.7838, 0.6471], ["Zr", 0.9594, 0.9584, 0.5303], ["Si", 0.1382, 0.2143, 0.6779], ["O", 0.788, 0.9343, 0.9644], ["O", 0.0248, 0.9178, 0.6008], ["O", 0.6334, 0.623, 0.9964], ["O", 0.6152, 0.1213, 0.4446], ["Si", 0.0946, 0.5977, 0.662], ["O", 0.6147, 0.7437, 0.6029], ["Si", 0.2935, 0.9976, 0.9179], ["Zr", 0.4914, 0.074, 0.6053], ["O", 0.2205, 0.1496, 0.8235], ["Si", 0.0589, 0.6545, 0.8266], ["O", 0.0068, 0.2331, 0.95], ["O", 0.4498, 0.1973, 0.8016], ["O", 0.4952, 0.1559, 0.6748], ["O", 0.1561, 0.2009, 0.5652], ["O", 0.7218, 0.8193, 0.5344], ["Zr", 0.6769, 0.0765, 0.6835], ["Zr", 0.1126, 0.7458, 0.5821], ["Si", 0.9036, 0.8862, 0.9367], ["O", 0.9514, 0.3053, 0.6297], ["O", 0.562, 0.9623, 0.8292], ["O", 0.1195, 0.1217, 0.4416], ["O", 0.4744, 0.7445, 0.5316], ["O", 0.3357, 0.3351, 0.8592], ["O", 0.9508, 0.7623, 0.5387], ["Zr", 0.8152, 0.235, 0.5922], ["O", 0.0019, 0.9955, 0.9329], ["Zr", 0.458, 0.9275, 0.7755], ["O", 0.0608, 0.744, 0.6546], ["O", 0.1293, 0.62, 0.9873], ["O", 0.4178, 0.7212, 0.8703], ["Zr", 0.5621, 0.3974, 0.6086], ["O", 0.6025, 0.0825, 0.7501], ["Si", 0.9632, 0.9005, 0.7824], ["O", 0.6714, 0.5757, 0.7478], ["O", 0.6841, 0.2128, 0.8184], ["Zr", 0.3168, 0.2428, 0.5373], ["Zr", 0.1006, 0.3715, 0.5904], ["Si", 0.0694, 0.1465, 0.8233], ["O", 0.0844, 0.0817, 0.658], ["O", 0.5547, 0.783, 0.7625], ["O", 0.8206, 0.9, 0.7992], ["O", 0.0234, 0.7821, 0.8044], ["O", 0.2616, 0.4186, 0.552], ["O", 0.8081, 0.533, 0.9512], ["Zr", 0.8281, 0.4131, 0.512], ["Zr", 0.8053, 0.5634, 0.8904], ["O", 0.6602, 0.703, 0.8784], ["O", 0.0424, 0.2817, 0.7094], ["O", 0.6323, 0.1168, 0.9846], ["O", 0.6681, 0.1411, 0.6197], ["O", 0.2904, 0.4664, 0.9523], ["O", 0.2585, 0.1787, 0.706], ["Si", 0.0538, 0.1266, 0.9173], ["O", 0.7934, 0.2031, 0.696], ["O", 0.248, 0.8875, 0.8879], ["O", 0.4427, 0.6043, 0.7209], ["O", 0.767, 0.2905, 0.471], ["O", 0.1412, 0.9549, 0.5308], ["O", 0.0289, 0.0223, 0.8005], ["O", 0.9549, 0.4771, 0.471], ["O", 0.2342, 0.5807, 0.6794], ["O", 0.1863, 0.3045, 0.6411], ["O", 0.6105, 0.3356, 0.7527], ["Si", 0.2925, 0.7868, 0.8532], ["O", 0.2026, 0.1158, 0.9165], ["O", 0.5061, 0.7542, 0.9462], ["O", 0.5374, 0.9443, 0.5635], ["O", 0.8457, 0.4125, 0.7495], ["O", 0.4602, 0.2541, 0.5824], ["O", 0.0165, 0.2685, 0.8011], ["O", 0.4667, 0.2747, 0.9576], ["O", 0.9678, 0.7748, 0.9618], ["Si", 0.5732, 0.6716, 0.7295], ["O", 0.4421, 0.9789, 0.4786], ["Zr", 0.0746, 0.3918, 0.7624], ["Si", 0.692, 0.3376, 0.8498], ["Si", 0.5242, 0.6795, 0.9018], ["O", 0.4452, 0.4715, 0.651], ["O", 0.5076, 0.5188, 0.5678], ["O", 0.823, 0.7426, 0.4673], ["Si", 0.3831, 0.588, 0.6738], ["O", 0.9532, 0.6092, 0.8604], ["O", 0.0708, 0.55, 0.7914], ["O", 0.0, 0.5171, 0.6887], ["O", 0.3244, 0.0484, 0.6401], ["O", 0.8006, 0.382, 0.8801], ["O", 0.7045, 0.3417, 0.5596], ["O", 0.8612, 0.8292, 0.8925], ["O", 0.259, 0.8568, 0.5907], ["Si", 0.3117, 0.266, 0.8147], ["O", 0.8798, 0.0954, 0.5587], ["Zr", 0.1817, 0.0284, 0.5961], ["O", 0.1404, 0.1138, 0.0009], ["O", 0.7225, 0.3982, 0.6438], ["O", 0.2503, 0.3509, 0.779]]}, "structure_after_r2scan": {"lattice_angstrom": [[10.88, 0.0, 0.0], [0.0, 10.88, 0.0], [0.0, 0.0, 31.762]], "sites_fractional": [["Si", 0.0084, 0.0297, 0.4256], ["Si", 0.2294, 0.2211, 0.4285], ["Si", 0.0194, 0.5251, 0.4269], ["Si", 0.221, 0.736, 0.4268], ["Si", 0.5084, 0.0203, 0.4321], ["Si", 0.7131, 0.2287, 0.4281], ["Si", 0.5081, 0.5326, 0.429], ["Si", 0.7353, 0.7159, 0.4249], ["Si", 0.1277, 0.3751, 0.3884], ["Si", 0.3718, 0.1195, 0.3855], ["Si", 0.1138, 0.8785, 0.3859], ["Si", 0.3703, 0.6348, 0.3849], ["Si", 0.6093, 0.3762, 0.3879], ["Si", 0.865, 0.1337, 0.3849], ["Si", 0.6233, 0.8749, 0.3907], ["Si", 0.8748, 0.6175, 0.3814], ["Si", 0.9997, 0.2539, 0.3433], ["Si", 0.247, 0.9957, 0.3426], ["Si", 0.9971, 0.7504, 0.3415], ["Si", 0.2512, 0.4988, 0.3433], ["Si", 0.4944, 0.2487, 0.3427], ["Si", 0.7476, 0.997, 0.3438], ["Si", 0.5015, 0.7549, 0.3432], ["Si", 0.7437, 0.4916, 0.3424], ["Si", 0.125, 0.125, 0.2997], ["Si", 0.375, 0.375, 0.2997], ["Si", 0.125, 0.625, 0.2997], ["Si", 0.375, 0.875, 0.2997], ["Si", 0.625, 0.125, 0.2997], ["Si", 0.875, 0.375, 0.2997], ["Si", 0.625, 0.625, 0.2997], ["Si", 0.875, 0.875, 0.2997], ["Si", 0.0, 0.0, 0.2569], ["Si", 0.25, 0.25, 0.2569], ["Si", 0.0, 0.5, 0.2569], ["Si", 0.25, 0.75, 0.2569], ["Si", 0.5, 0.0, 0.2569], ["Si", 0.75, 0.25, 0.2569], ["Si", 0.5, 0.5, 0.2569], ["Si", 0.75, 0.75, 0.2569], ["Si", 0.125, 0.375, 0.2141], ["Si", 0.375, 0.125, 0.2141], ["Si", 0.125, 0.875, 0.2141], ["Si", 0.375, 0.625, 0.2141], ["Si", 0.625, 0.375, 0.2141], ["Si", 0.875, 0.125, 0.2141], ["Si", 0.625, 0.875, 0.2141], ["Si", 0.875, 0.625, 0.2141], ["Si", 0.0, 0.25, 0.1713], ["Si", 0.25, 0.0, 0.1713], ["Si", 0.0, 0.75, 0.1713], ["Si", 0.25, 0.5, 0.1713], ["Si", 0.5, 0.25, 0.1713], ["Si", 0.75, 0.0, 0.1713], ["Si", 0.5, 0.75, 0.1713], ["Si", 0.75, 0.5, 0.1713], ["Si", 0.125, 0.125, 0.1284], ["Si", 0.375, 0.375, 0.1284], ["Si", 0.125, 0.625, 0.1284], ["Si", 0.375, 0.875, 0.1284], ["Si", 0.625, 0.125, 0.1284], ["Si", 0.875, 0.375, 0.1284], ["Si", 0.625, 0.625, 0.1284], ["Si", 0.875, 0.875, 0.1284], ["Si", 0.0007, 0.9964, 0.0857], ["Si", 0.2528, 0.2515, 0.085], ["Si", 0.0027, 0.4957, 0.0859], ["Si", 0.2585, 0.7432, 0.0858], ["Si", 0.5007, 0.9975, 0.0867], ["Si", 0.7531, 0.2508, 0.0847], ["Si", 0.5047, 0.496, 0.0824], ["Si", 0.7503, 0.7524, 0.0858], ["Si", 0.1264, 0.3745, 0.0405], ["Si", 0.3874, 0.1292, 0.0441], ["Si", 0.1329, 0.8693, 0.0456], ["Si", 0.3785, 0.6217, 0.0383], ["Si", 0.6398, 0.3755, 0.0375], ["Si", 0.8763, 0.1228, 0.0423], ["Si", 0.6211, 0.8745, 0.0425], ["Si", 0.8839, 0.6299, 0.0456], ["Si", 0.029, 0.2182, 0.001], ["Si", 0.2439, 0.0135, 0.0077], ["Si", 0.0313, 0.7266, 0.0032], ["Si", 0.2296, 0.5166, 0.997], ["Si", 0.5315, 0.2249, 0.9985], ["Si", 0.7291, 0.0167, 0.0025], ["Si", 0.5276, 0.7282, 0.9968], ["Si", 0.7501, 0.5335, 0.9996], ["O", 0.2952, 0.9604, 0.9626], ["O", 0.5709, 0.3145, 0.8786], ["O", 0.4216, 0.063, 0.8998], ["O", 0.2026, 0.6882, 0.8468], ["O", 0.3404, 0.0681, 0.5555], ["O", 0.2762, 0.7938, 0.47], ["O", 0.6571, 0.4675, 0.8103], ["Si", 0.8173, 0.7202, 0.516], ["O", 0.4115, 0.725, 0.6473], ["O", 0.807, 0.9545, 0.6667], ["O", 0.4951, 0.5444, 0.908], ["Zr", 0.7187, 0.8818, 0.8517], ["Si", 0.5836, 0.8105, 0.5553], ["O", 0.326, 0.8695, 0.8062], ["O", 0.9487, 0.3556, 0.5518], ["O", 0.9404, 0.9853, 0.4689], ["Si", 0.3663, 0.0942, 0.6865], ["O", 0.2195, 0.6746, 0.5417], ["O", 0.7119, 0.0327, 0.8863], ["Zr", 0.9782, 0.9232, 0.6708], ["O", 0.1233, 0.6278, 0.4406], ["Zr", 0.3701, 0.5717, 0.5278], ["Zr", 0.3334, 0.8938, 0.5186], ["O", 0.4344, 0.506, 0.4734], ["O", 0.0045, 0.1768, 0.8687], ["O", 0.0904, 0.5638, 0.6115], ["Zr", 0.8627, 0.3707, 0.6823], ["O", 0.6283, 0.6193, 0.4418], ["Si", 0.6981, 0.4504, 0.7611], ["Zr", 0.566, 0.1206, 0.8704], ["O", 0.6253, 0.7384, 0.6838], ["O", 0.9779, 0.9058, 0.7332], ["O", 0.5478, 0.9391, 0.6476], ["O", 0.2934, 0.2544, 0.474], ["O", 0.3845, 0.9834, 0.7195], ["O", 0.7805, 0.5855, 0.5296], ["Si", 0.5799, 0.2185, 0.7745], ["Zr", 0.3998, 0.391, 0.9128], ["Si", 0.5464, 0.7908, 0.6445], ["Zr", 0.9578, 0.9653, 0.5294], ["Si", 0.1367, 0.2178, 0.6781], ["O", 0.7878, 0.9382, 0.9637], ["O", 0.0227, 0.923, 0.6008], ["O", 0.6356, 0.6262, 0.9897], ["O", 0.6146, 0.1229, 0.4436], ["Si", 0.0928, 0.6012, 0.6627], ["O", 0.6097, 0.7477, 0.6006], ["Si", 0.2891, 0.0118, 0.9148], ["Zr", 0.4895, 0.0795, 0.603], ["O", 0.2092, 0.1658, 0.819], ["Si", 0.0665, 0.6706, 0.8261], ["O", 0.9986, 0.2364, 0.9501], ["O", 0.4405, 0.2128, 0.7966], ["O", 0.4941, 0.1606, 0.6725], ["O", 0.1538, 0.2042, 0.5647], ["O", 0.7138, 0.8201, 0.5311], ["Zr", 0.675, 0.0803, 0.6814], ["Zr", 0.1076, 0.7486, 0.5822], ["Si", 0.9015, 0.8906, 0.9356], ["O", 0.9511, 0.3095, 0.6291], ["O", 0.5631, 0.9793, 0.8278], ["O", 0.1186, 0.124, 0.4406], ["O", 0.4666, 0.7482, 0.5302], ["O", 0.3297, 0.3452, 0.8562], ["O", 0.9456, 0.7698, 0.5386], ["Zr", 0.8141, 0.2421, 0.5913], ["O", 0.993, 0.0021, 0.9255], ["Zr", 0.4634, 0.937, 0.7736], ["O", 0.057, 0.7471, 0.6557], ["O", 0.1266, 0.622, 0.9859], ["O", 0.4269, 0.7509, 0.8683], ["Zr", 0.5608, 0.4037, 0.606], ["O", 0.5995, 0.0911, 0.7492], ["Si", 0.9601, 0.9133, 0.7839], ["O", 0.6711, 0.5809, 0.7403], ["O", 0.6738, 0.2318, 0.817], ["Zr", 0.314, 0.2472, 0.5354], ["Zr", 0.0996, 0.3749, 0.5896], ["Si", 0.0585, 0.1689, 0.8212], ["O", 0.083, 0.0852, 0.6582], ["O", 0.561, 0.7901, 0.7621], ["O", 0.818, 0.8989, 0.8009], ["O", 0.0337, 0.8056, 0.8079], ["O", 0.2576, 0.4206, 0.551], ["O", 0.8206, 0.5302, 0.9533], ["Zr", 0.8278, 0.4165, 0.5101], ["Zr", 0.8216, 0.5945, 0.8955], ["O", 0.6565, 0.7038, 0.8812], ["O", 0.0407, 0.2847, 0.7093], ["O", 0.6311, 0.1181, 0.983], ["O", 0.6669, 0.1437, 0.618], ["O", 0.2761, 0.4588, 0.9525], ["O", 0.2587, 0.1806, 0.7053], ["Si", 0.0465, 0.1373, 0.9152], ["O", 0.7959, 0.2029, 0.6932], ["O", 0.2433, 0.9032, 0.8838], ["O", 0.4393, 0.6181, 0.7196], ["O", 0.7662, 0.2908, 0.4705], ["O", 0.1394, 0.9622, 0.5296], ["O", 0.0096, 0.0461, 0.7989], ["O", 0.9532, 0.479, 0.4695], ["O", 0.2338, 0.5847, 0.6785], ["O", 0.1841, 0.3074, 0.6409], ["O", 0.6053, 0.3387, 0.7459], ["Si", 0.2964, 0.8031, 0.8507], ["O", 0.1956, 0.1279, 0.9135], ["O", 0.4999, 0.764, 0.9467], ["O", 0.5322, 0.9482, 0.5607], ["O", 0.8368, 0.4166, 0.7475], ["O", 0.459, 0.2594, 0.581], ["O", 0.0092, 0.2928, 0.7992], ["O", 0.4685, 0.2771, 0.9557], ["O", 0.9728, 0.782, 0.96], ["Si", 0.5718, 0.6819, 0.7273], ["O", 0.4374, 0.9823, 0.4757], ["Zr", 0.0709, 0.4128, 0.7594], ["Si", 0.6767, 0.3653, 0.8468], ["Si", 0.5163, 0.6888, 0.9025], ["O", 0.4476, 0.4816, 0.6498], ["O", 0.5017, 0.5216, 0.5651], ["O", 0.8239, 0.7439, 0.4659], ["Si", 0.3819, 0.5961, 0.6725], ["O", 0.9687, 0.6224, 0.8614], ["O", 0.0662, 0.5727, 0.7882], ["O", 0.0037, 0.5188, 0.6915], ["O", 0.3236, 0.053, 0.6385], ["O", 0.7853, 0.4252, 0.8736], ["O", 0.7019, 0.3472, 0.5587], ["O", 0.8502, 0.8222, 0.8937], ["O", 0.254, 0.8605, 0.589], ["Si", 0.3041, 0.2801, 0.8113], ["O", 0.878, 0.1022, 0.5582], ["Zr", 0.179, 0.0324, 0.5954], ["O", 0.1358, 0.1133, 0.9978], ["O", 0.7229, 0.3992, 0.6421], ["O", 0.2447, 0.3687, 0.7758]]}, "definitions": "The barrier for holes is the channel's valence edge less the insulator's, and that for electrons is the insulator's conduction edge less the channel's. By our own rule, the glass's valence edge passes over one filled level for every 20 anions, which in oxides usually puts it 0.2 to 0.7 eV under the highest, and with nitrogen can put it further. Its conduction edge passes over up to as many empty levels that are spread over fewer than ten atoms.", "run_times": ["r²SCAN and HSE06 on the channel's crystal in our DFT code (8 atoms): 26 s on 16 vCPUs (Intel Xeon).", "melt, quench and vibrations of the glass with PET-MAD, 6 runs (108 atoms): 3,154 to 3,234 s each on 4 vCPUs (AMD EPYC).", "r²SCAN relaxation of the glass in our DFT code, 6 runs (108 atoms): 109 to 678 s each on 16 vCPUs (AMD EPYC, Intel Xeon).", "levels of the glass in our DFT code, once with HSE06 and twice with dielectric-dependent PBE0, 6 runs (108 atoms): 219 to 726 s each on 16 vCPUs (AMD EPYC, Intel Xeon).", "melt and quench of the insulator on the channel with PET-MAD, 10 runs (224 atoms): 966 to 2,004 s each on 16 vCPUs (AMD EPYC, Intel Xeon).", "r²SCAN relaxation of the stack in our DFT code, 10 runs (224 atoms): 88 to 419 s each on 16 vCPUs (AMD EPYC, Intel Xeon)."]}